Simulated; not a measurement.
{"step": "Ir(acac)3* → Ir(CH3C(O)CC(CH3)O)(acac)2* + H*", "covered_by": "NH*, 6 in the cell, or 3.7 a nm²", "abbreviations": {"acac": "acetylacetonate, C5H7O2"}, "face": "Ir(111)", "about": "Part of a network of reactions for the thermal atomic layer deposition of Ir on itself. The slab was cut from the crystal at rev-vdW-DF2's lattice (a = 3.859 Å), and is 11.1 Å thick, with its lowest 67% of atoms held. In rev-vdW-DF2's tests of this slab with Cl, CO and an adatom, a finer k-mesh than the energies' moved an energy of adsorption by up to 0.02 eV (1.0%), a wider cell (where the site was the same) by 0.05 eV (2.3%), and more held layers by 0.06 eV (2.9%), where the percentages are of those energies' mean size.", "method": "Plane-wave PAW DFT in our DFT code. rev-vdW-DF2 made the structures and vibrations, from starts that learned potentials proposed, and r²SCAN+rVV10, optB88-vdW and RPBE are single points on those structures. optB88-vdW is close kin to rev-vdW-DF2, so their agreement shows little. RPBE has no dispersion, so it binds large fragments too weakly, to the slab and to each other. A star marks what is adsorbed. Energies are electronic, with no zero-point energy unless they say so. PET-MAD ran with D3 dispersion. The slab is Ir150, with its lowest 100 atoms held, in a cell of 1.61 nm² by 32.5 Å, with a dipole correction. Its k-mesh is 2×2 shifted for structures and 3×3 shifted for energies, which are extrapolated from a Gaussian smearing of 0.2 eV. Each energy had a search for lower electronic states. rev-vdW-DF2's also tested for a magnet, and the other methods have spin only where it found one. In a bond or a structure the slab's atoms are marked (s) and the layer's (l), and z is from the slab's highest atom under the layer alone. Atoms count as bonded within 1.22 times the sum of their covalent radii plus 0.1 Å, and hollows of different stacking aren't told apart. Wavenumbers are with the slab held still, so by the reduced mass the stretch of a bond to one of its atoms is too low, by up to about half where that atom is much the lighter. The layer is held still too, so the stretch of a heavy atom's bond to one of its light atoms can be several times too low. The layer's copies are spectators, and whatever the equation names is added to them. Every structure has that same count, which stay whole on the slab but are arranged anew, and its energy is taken against the layer alone, as its own search arranged it, which needn't be the lowest way. What is added can squeeze the spectators into the rest of a small cell, which can cost more than on a wide face at this coverage. Only a metal atom that is added, bare or in a complex, may bond to spectators, and not if one of its ligands is their like. Any other bond to one counts as another species, and so as another step. Whether such a layer would form, or last at a process's temperature, isn't tested here. Each reactant and product is at its lowest found, in a cell of its own with the whole layer. But Ir(acac)3* was sought by landing the free molecule, so a lower form may lie behind a barrier. A path may pass through such a form, and the values still count from the given one.", "the_layer_alone_in_rev-vdW-DF2": {"copies_by_their_bonds": {"N to 3 Ir": 6}}, "search": "The learned potential PET-MAD began 18 scans and 40 guesses with the bonds half made, tried tops in 64 further arrangements of the spectators, and refined the lowest. DFT tried 3 of its lowest paths, and a lower one may exist. Moves between sites, of the spectators too, are taken to be faster than the step.", "known_errors": ["Against 15 barriers of small molecules on Ru, Rh, Ir and NiAl, derived from measurements (three are those of functionals that match molecular beams, one of them RPBE), the mean absolute error was 0.41 eV (46% of the mean size) in rev-vdW-DF2, 0.50 (55%) in r²SCAN+rVV10, 0.35 (39%) in optB88-vdW and 0.16 (18%) in RPBE. On average rev-vdW-DF2 put the 7 from the gas 0.56 eV (77%) too low, the 5 splittings on the surface 0.29 eV (31%) too low and the 3 recombinations 0.28 eV (22%) too high. In rev-vdW-DF2, 29 differences between them of over 0.2 eV (0.87 on average) were 58% off, and 86% had the right sign. So rev-vdW-DF2 missed our pass mark (0.2 eV and 25%, with differences under 50% off and 85% right in sign). RPBE met it. Trends between faces are barely tested. No measured case had a halogen, a precursor or a large ligand, or was on Mo or a silicide.", "In all 26 whole reactions that were checked against tabulated enthalpies (of metal halides, carbonyls and RuO₄), all four methods put the way from the gaseous precursor to the film too far uphill, by a mean 1.6 to 1.9 eV a molecule (47% to 57% of the mean size). Their spread doesn't show this error, and how it's shared among the steps is unknown.", "That check is of clean faces. Among spectators only two values were checked, water's binding among O on Ru and CO's barrier to burning among O on Rh (with 0.44 of a layer, against the measured 0.5), and the mean absolute error was 0.18 eV (20% of the mean size) in rev-vdW-DF2, 0.33 (37%) in r²SCAN+rVV10, 0.18 (21%) in optB88-vdW and 0.27 (30%) in RPBE. These are too few for a pass.", "A lower arrangement may exist. A fragment that is no step's reactant has seldom had such a start.", "Of 161 random states and tops on covered faces, a search twice as long from another seed found one lower by over 0.1 eV for 29 (18%), by 1.12 eV at most, and only a higher one for 25. It found one for 1 of the 2 that had none.", "In 14 random cases with no spin in the narrower cells, VASP's r²SCAN+rVV10 gave the saddles' heights over their two ends within 0.008 eV of this program's on average (1.0% of their mean size), and 0.04 eV at worst."], "outcome": "The top is a saddle that was converged on DFT's forces, with a negative curvature along its mode. DFT relaxations from its two sides gave the structures before and after it. Those could stop at 0.05 eV/Å, so either may be a shelf and no true minimum.", "top_above_the_reactants_eV": {"covered": {"rev-vdW-DF2": 0.62, "r²SCAN+rVV10": 0.65, "optB88-vdW": 0.73, "RPBE": 0.66, "range": "0.11 eV, 17% of their mean size (0.11 eV without RPBE)"}, "clean": {"rev-vdW-DF2": 0.5, "r²SCAN+rVV10": 0.5, "optB88-vdW": 0.57, "RPBE": 0.55}}, "top_above_the_free_molecule_eV": {"covered": {"rev-vdW-DF2": -0.6, "r²SCAN+rVV10": -1.44, "optB88-vdW": -0.55, "RPBE": 3.42, "range": "4.86 eV, 323% of their mean size (0.89 eV without RPBE)", "signs": "differ, but only by RPBE's"}, "clean": {"rev-vdW-DF2": -1.72, "r²SCAN+rVV10": -2.56, "optB88-vdW": -1.65, "RPBE": 2.08}}, "rise_of_the_top_from_the_clean_face_eV": {"rev-vdW-DF2": 1.12, "r²SCAN+rVV10": 1.12, "optB88-vdW": 1.1, "RPBE": 1.34, "range": "0.24 eV, 21% of their mean size (0.02 eV without RPBE)", "signs": "agree"}, "rates": {"about": "By transition-state theory, at kT/h over the highest in free energy of the top and the two sides, with no tunnelling, diffusion or count of equivalent paths. Where two fragments meet, a constant is per site, and is to be multiplied by both coverages. The adsorbate's atoms vibrate harmonically on a rigid slab, with imaginary modes and those under 50 cm⁻¹ raised to that, which understates the entropy of what is loosely bound. They leave out the layer's own vibrations and the entropy of its arrangements. The products apart have no energy here, so no rise to them is counted.", "°C": [200, 300, 400], "forward": {"rev-vdW-DF2_zero_point_change_to_the_top_eV": -0.15, "rev-vdW-DF2_prefactor_over_the_top_at_300_°C_per_s": "1.1e+13", "log10_rate_constant_per_s": {"rev-vdW-DF2": [7.9, 8.9, 9.6], "r²SCAN+rVV10": [7.6, 8.6, 9.3], "optB88-vdW": [6.8, 7.9, 8.7], "RPBE": [7.6, 8.6, 9.3], "range": [1.1, 1.0, 0.9], "range_without_RPBE": [1.1, 1.0, 0.9]}}, "from_the_gas": {"about": "Of an ideal gas that is trapped at every collision, and then either leaves or takes this step, on 15 sites a nm². It assumes a free way to where the path begins, which may be a ready hole in the layer, so the real chance may be orders of magnitude lower.", "collisions_per_site_and_s_at_10_Pa": [3600.0, 3300.0, 3100.0], "log10_chance_per_collision_if_the_way_in_is_free": {"rev-vdW-DF2": [-1.6, -3.0, -3.9], "r²SCAN+rVV10": [0.0, 0.0, 0.0], "optB88-vdW": [-2.2, -3.4, -4.3], "RPBE": [-44.4, -38.3, -34.0], "range": [44.4, 38.3, 34.0], "range_without_RPBE": [2.2, 3.4, 4.3]}}}, "in_rev-vdW-DF2": {"apart": {"Ir(acac)3*": "C to 1 Ir (×4); O to 1 Ir (×2)"}, "along_the_path": {"before": {"eV_against_the_top_on_the_structures_mesh": -0.43, "parting_C8–H9_Å": 1.12, "bonded": "C to 1 Ir (×4); O to 1 Ir (×2)"}, "top": {"eV_against_the_top_on_the_structures_mesh": 0.0, "parting_C8–H9_Å": 1.49, "bonded": "C to 2 Ir; H to 1 Ir; C to 1 Ir (×3); O to 1 Ir (×2)"}, "after": {"eV_against_the_top_on_the_structures_mesh": -0.41, "parting_C8–H9_Å": 2.31, "bonded": "C to 2 Ir; H to 1 Ir; C to 1 Ir (×3); O to 1 Ir (×2)"}}, "at_the_top": {"bonds_to_the_slab_Å": {"C8–Ir(s)": [2.13, 2.25], "H9–Ir(s)": [1.67], "C10–Ir(s)": [2.11], "O15–Ir(s)": [2.18], "C36–Ir(s)": [2.22], "C38–Ir(s)": [2.19], "O43–Ir(s)": [2.1]}, "own_bonds_Å": {"C2–C6": 1.5, "Ir1–O7": 2.02, "C6–O7": 1.28, "C6–C8": 1.46, "C8–C10": 1.52, "C10–C11": 1.52, "Ir1–O15": 2.07, "C10–O15": 1.45, "C16–C20": 1.51, "Ir1–O21": 2.01, "C20–O21": 1.29, "C20–C22": 1.4, "C22–C24": 1.4, "C24–C25": 1.51, "Ir1–O29": 2.02, "C24–O29": 1.28, "C30–C34": 1.5, "Ir1–O35": 2.0, "C34–O35": 1.27, "C34–C36": 1.44, "C36–C38": 1.5, "C38–C39": 1.52, "Ir1–O43": 2.11, "C38–O43": 1.45}, "bader_charge_e": -0.76, "bader_charges_e": {"Ir1": 1.54, "C2": -0.0, "C6": 0.77, "O7": -1.06, "C8": -0.2, "C10": 0.35, "C11": 0.02, "O15": -0.93, "C16": 0.02, "C20": 0.73, "O21": -1.05, "C22": -0.05, "C24": 0.74, "C25": 0.02, "O29": -1.06, "C30": 0.01, "C34": 0.77, "O35": -1.07, "C36": -0.1, "C38": 0.35, "C39": 0.03, "O43": -0.94}, "work_function_eV": {"the_layer_alone": 4.24, "with_it": 3.23}, "wavenumbers_cm-1": "785i 28 49 53 57 66 81 83 86 88 99 122 133 157 168 171 191 201 208 209 224 227 232 236 250 256 274 281 286 292 297 309 324 333 349 402 412 428 441 458 462 473 508 514 536 538 604 609 631 635 638 650 679 686 696 707 759 760 770 828 842 916 919 926 942 951 966 987 999 1003 1013 1016 1017 1017 1024 1026 1049 1050 1112 1144 1188 1200 1247 1262 1317 1328 1331 1335 1348 1350 1352 1369 1395 1399 1405 1408 1412 1416 1416 1418 1424 1429 1431 1443 1456 1504 1519 1529 1882 2762 2922 2930 2933 2947 2950 2954 2968 2988 2994 3001 3008 3010 3013 3015 3035 3036 3051 3052 3106", "to_the_nearest_spectators_Å": ["H33–H(l) 2.23", "H42–H(l) 2.46", "H37–N(l) 2.64"], "structure_Å": "Ir1 0.00 0.00 3.34; C2 -0.81 4.21 3.02; H3 -1.47 4.55 2.18; H4 -0.05 4.99 3.13; H5 -1.42 4.10 3.92; C6 -0.20 2.88 2.68; O7 -0.67 1.90 3.36; C8 0.87 2.73 1.69; H9 1.52 4.07 1.78; C10 2.01 1.74 1.87; C11 3.03 2.10 2.94; H12 2.56 2.20 3.93; H13 3.80 1.31 3.00; H14 3.53 3.04 2.67; O15 1.53 0.37 2.01; C16 2.20 1.02 6.87; H17 1.98 0.89 7.93; H18 3.09 0.44 6.60; H19 2.43 2.08 6.68; C20 1.04 0.60 6.00; O21 1.33 0.56 4.75; C22 -0.20 0.32 6.58; H23 -0.27 0.44 7.66; C24 -1.37 -0.09 5.93; C25 -2.63 -0.34 6.71; H26 -3.48 0.17 6.23; H27 -2.86 -1.42 6.71; H28 -2.54 0.00 7.75; O29 -1.49 -0.32 4.67; C30 1.23 -4.09 3.41; H31 2.30 -3.93 3.19; H32 1.12 -4.22 4.50; H33 0.88 -4.99 2.88; C34 0.45 -2.88 2.99; O35 0.81 -1.81 3.58; C36 -0.66 -3.02 2.08; H37 -0.99 -4.07 2.13; C38 -1.85 -2.11 2.00; C39 -2.92 -2.38 3.05; H40 -2.52 -2.28 4.07; H41 -3.76 -1.68 2.92; H42 -3.30 -3.41 2.91; O43 -1.44 -0.71 1.99; Ir(s) -0.01 2.00 -0.10; Ir(s) 1.37 4.26 0.12; Ir(s) 2.79 1.93 -0.08; Ir(s) 1.39 -0.36 -0.04; Ir(s) 0.08 -2.82 0.00; Ir(s) -2.61 -2.63 0.02; Ir(s) -1.28 -0.36 -0.08; H(l) 2.79 -5.94 2.25; H(l) -5.51 -4.24 2.24; N(l) -2.62 -5.95 1.25"}}, "notes": ["In RPBE the reactant lies above the free molecule at this structure, so barriers and rates from that state mean little there."], "doubts": ["The barrier to getting through the layer from the gas has no estimate here, and may be what limits this step."], "run_times": ["a search for a fragment's layers with the learned potential PET-MAD (200 atoms): 5,851 s on 16 vCPUs (AMD EPYC).", "anneals by molecular dynamics, and relaxations with a learned potential, and not DFT (162 atoms): 202 s on one shared H100.", "relaxations with a learned potential, and not DFT (162 atoms): 1 s on one shared H100.", "rev-vdW-DF2 relaxation of a slab in our DFT code, 5 runs (162 atoms): 219 to 487 s each on 16 vCPUs (AMD EPYC, Intel Xeon).", "a run of our DFT code that needed more memory, 2 runs (162 atoms): 325 to 349 s each on 16 vCPUs (AMD EPYC).", "rev-vdW-DF2 single point on a slab in our DFT code, with a search for lower electronic states, 3 runs (162 to 205 atoms): 796 to 880 s each on 32 vCPUs (AMD EPYC).", "a search for a fragment's poses with the learned potential PET-MAD (193 atoms): 1,381 s on 16 vCPUs (AMD EPYC).", "a search for a step's saddles with the learned potential PET-MAD, 2 runs (193 to 205 atoms): 2,074 to 3,276 s each on 16 vCPUs (AMD EPYC, Intel Xeon).", "a search for a fragment's poses among spectators with the learned potential PET-MAD (205 atoms): 1,225 s on 16 vCPUs (AMD EPYC).", "rev-vdW-DF2 search for a saddle and its ends in our DFT code, with the learned potential PET-MAD choosing the steps (205 atoms): 12,210 s on 16 vCPUs (Intel Xeon).", "r²SCAN+rVV10 single point on a slab in our DFT code, with a search for lower electronic states (162 atoms): 1,064 s on 16 vCPUs (AMD EPYC).", "optB88-vdW single point on a slab in our DFT code, with a search for lower electronic states (162 atoms): 295 s on 16 vCPUs (AMD EPYC).", "RPBE single point on a slab in our DFT code, with a search for lower electronic states (162 atoms): 247 s on 16 vCPUs (AMD EPYC).", "rev-vdW-DF2 single point on a slab in our DFT code, with a search for lower electronic states (162 atoms): 137 s on 16 vCPUs (AMD EPYC).", "r²SCAN+rVV10 single point on a slab in our DFT code, with a search for lower electronic states (205 atoms): 527 s on 32 vCPUs (Intel Xeon).", "optB88-vdW single point on a slab in our DFT code, with a search for lower electronic states (205 atoms): 216 s on 32 vCPUs (AMD EPYC).", "RPBE single point on a slab in our DFT code, with a search for lower electronic states (205 atoms): 212 s on 32 vCPUs (Intel Xeon).", "rev-vdW-DF2 force constants of an adsorbate by finite differences in our DFT code, 8 runs (205 atoms): 1,879 to 4,139 s each on 16 vCPUs (AMD EPYC, Intel Xeon)."]}